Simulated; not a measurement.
{"formula": "FePd5P", "space_group": "P4/mmm", "property": "magnetic moments under pressure", "method": {"name": "r²SCAN, from cells of slightly less and more volume with the shape and atoms relaxed, at 0 K", "program": "dft", "known_error": "In our tests of r²SCAN on three strongly magnetic metals, the net moment's fall with pressure was within 12% of the measured one in two of them, but three times too small in YFe₂, and in 29 crystals whose d ln m/d ln V was 1 or more, another meta-GGA found no magnetic order in half, and typically differed by a factor of two in the rest."}, "notes": ["The remaining notes are on the crystal's structure and ground state.", "r²SCAN can give a metal moments that are too large, or that the real one lacks, and can choose the wrong order."], "structure": {"cell": {"a": 3.884, "c": 6.807}, "sites": [["Fe", "1a", 0, 0, 0], ["Pd", "1c", 0.5, 0.5, 0], ["Pd", "4i", 0, 0.5, 0.2902], ["P", "1d", 0.5, 0.5, 0.5]], "relaxed_in": "r²SCAN", "starting_structure": "a calculated one, made by putting other elements into a structure from the Materials Project or the Crystallography Open Database and relaxing it with the learned potential PET-OMat"}, "values": {"log_moment_slope_with_log_volume": 0.08, "hydrostatic_bulk_modulus_GPa": 183}, "ground_state": {"method": "r²SCAN", "program": "dft", "energy_above_hull_meV_per_atom": 0, "magnetic_order": "antiferromagnetic"}, "notes_on_the_results": {"notes": ["With 2% less and more volume (steps of 0.02 in ln V), and the shape and atoms relaxed, in the same magnetic order, the pressure changes by +3.86 and −3.47 GPa, which is a bulk modulus of 183 GPa. Each 1% of volume changes a by 0.32% and c by 0.36%.", "The integral of the spin density's size, which is 0.67 μB per atom, changes by −0.17% when squeezed and by +0.14% when stretched, so d ln m/d ln V is 0.08."]}, "run_times": {"this_property": ["r²SCAN relaxation in a fixed cell, 5 runs (14 atoms, 486 k-points, spin-polarised): from 16 s (1 step) to 23 s (3 steps) on 16 vCPUs (AMD EPYC), summing to 97 s."]}}